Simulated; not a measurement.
{"formula": "PbCrO3", "space_group": "Pm-3m", "property": "magnetic moments under pressure", "method": {"name": "r²SCAN+U (U = 1 eV on Cr), from cells of slightly less and more volume with the shape and atoms relaxed, at 0 K", "program": "dft", "known_error": "In our tests of r²SCAN on three strongly magnetic metals, the net moment's fall with pressure was within 12% of the measured one in two of them, but three times too small in YFe₂, and in 29 crystals whose d ln m/d ln V was 1 or more, another meta-GGA found no magnetic order in half, and typically differed by a factor of two in the rest."}, "notes": ["The values leave out spin–orbit coupling.", "The remaining notes are on the crystal's structure and ground state.", "r²SCAN+U can choose the wrong magnetic order, or give one to a crystal that really has none."], "caution": "The crystal's structure or ground state is in some doubt; see the notes after the results.", "structure": {"cell": {"a": 3.854}, "sites": [["Pb", "1a", 0, 0, 0], ["Cr", "1b", 0.5, 0.5, 0.5], ["O", "3c", 0, 0.5, 0.5]], "relaxed_in": "r²SCAN+U (U = 1 eV on Cr)", "starting_structure": "a calculated one from the Materials Project"}, "values": {"log_moment_slope_with_log_volume": 0.76, "hydrostatic_bulk_modulus_GPa": 191}, "measured": ["Measured: bulk modulus 60 GPa (powder, 300 K, synchrotron X-ray diffraction in a diamond-anvil cell with neon).", "Measured: bulk modulus 59 GPa (cubic perovskite, low-pressure phase, 298 K, equation-of-state fit with pressure derivative fixed at 4, high-pressure XRD)."], "ground_state": {"method": "r²SCAN+U", "program": "dft", "energy_above_hull_meV_per_atom": 137, "magnetic_order": "ferromagnetic"}, "notes_on_the_results": {"notes": ["With 2% less and more volume (steps of 0.02 in ln V), and the shape and atoms relaxed, in the same magnetic order, the pressure changes by +3.99 and −3.63 GPa, which is a bulk modulus of 191 GPa.", "The integral of the spin density's size, which is 0.54 μB per atom, changes by −1.48% when squeezed and by +1.56% when stretched, so d ln m/d ln V is 0.76. The net moment doesn't change.", "The remaining notes are on the crystal's structure and ground state.", "The Cr ions lie on a symmetry axis and, by a rough count from the net moment, may have their d level partly filled. Uniform strains that split it led to no clearly lower state, but no run started from a Jahn–Teller distortion that alternates from ion to ion. So r²SCAN+U could have missed a gap that needs such a distortion, or an order of the orbitals or charges.", "The crystal comes out as a metal with its U, which suits insulators: a U favours moments, and an order of charges or orbitals that would open a gap can be missed."]}, "run_times": {"this_property": ["r²SCAN+U relaxation in a fixed cell, 3 runs (5 atoms, 1,458 k-points, spin-polarised, 1 step): 11 to 13 s each on 4 vCPUs (AMD EPYC), summing to 36 s."]}}